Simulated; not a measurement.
{"formula": "TiMnSi4", "space_group": "P2", "property": "relaxed structure and formation energy", "method": {"name": "r²SCAN", "program": "dft", "known_error": "On magnetic metals in our tests, it missed measured formation enthalpies by 0.08 eV per atom and volumes by 2% on average. Its competing phases and elements may have used any of our builds. Put on one zero, their energies agreed within 0.13 meV per atom in nine of ten, but about one magnetic run in fifty ended in another state."}, "notes": ["A learned potential took the relaxation's first steps, and DFT finished it. No distortion of lower symmetry was looked for, except any that an order of spins or orbitals brings, so the crystal may be unstable against one.", "The hull is built from a list of measured and predicted phases of these elements, in the same method. Most of those were relaxed by a learned potential and then loosely by DFT, which in a few left the potential's cell as it was.", "In our tests the cohesive energies of 22 transition metals missed by 0.4 eV per atom on average, and a compound carries its elements' errors in proportion.", "The states at the Fermi level are averaged over about 0.1 eV.", "A label such as Ti1 counts that element's sites, in the structure's order.", "The formation energy is relative to ω-Ti (lower in r²SCAN than its usual form), antiferromagnetic δ-Mn (lower in r²SCAN than its usual form) and diamond Si.", "The TiSi₂ in the mixture lies 23 meV per atom below its usual form, which is in space group Fddd (COD 1532210).", "Our list of phases has no other structure of this formula, so none was compared.", "The relaxed crystal is itself among the listed phases, one from the Materials Project.", "r²SCAN can give a metal moments that are too large, or that the real one lacks, and can choose the wrong order."], "structure": {"cell": {"a": 4.547, "b": 12.843, "c": 4.574, "beta": 119.17}, "sites": [["Ti", "1a", 0, 0, 0], ["Ti", "1a", 0, 0.4959, 0], ["Ti", "1c", 0.5, 0.6644, 0], ["Mn", "1b", 0, 0.3305, 0.5], ["Mn", "1b", 0, 0.834, 0.5], ["Mn", "1c", 0.5, 0.1639, 0], ["Si", "2e", 0.1728, 0.167, 0.3426], ["Si", "2e", 0.1749, 0.6664, 0.341], ["Si", "2e", 0.3359, 0.496, 0.6567], ["Si", "2e", 0.3354, 0.8314, 0.1737], ["Si", "2e", 0.3369, 0.998, 0.6638], ["Si", "2e", 0.342, 0.3288, 0.1692]], "relaxed_in": "r²SCAN", "before_relaxation": {"source": "a calculated one from the Alexandria database", "space_group": "P2", "cell": {"a": 4.537, "b": 12.802, "c": 4.569, "beta": 119.45}, "sites": [["Ti", "1a", 0, 0, 0], ["Ti", "1a", 0, 0.4951, 0], ["Ti", "1c", 0.5, 0.6625, 0], ["Mn", "1b", 0, 0.3255, 0.5], ["Mn", "1b", 0, 0.832, 0.5], ["Mn", "1c", 0.5, 0.169, 0], ["Si", "2e", 0.1697, 0.1662, 0.3394], ["Si", "2e", 0.177, 0.6663, 0.3418], ["Si", "2e", 0.3333, 0.4926, 0.6558], ["Si", "2e", 0.3328, 0.8314, 0.1726], ["Si", "2e", 0.3363, 0.9987, 0.668], ["Si", "2e", 0.3404, 0.3277, 0.1665]]}}, "values": {"formation_energy_eV_per_atom": -0.304, "energy_above_hull_meV_per_atom": 88, "cohesive_energy_eV_per_atom": 4.73, "band_gap_eV": 0.0, "states_at_fermi_level_per_eV_per_atom": 0.36, "unenhanced_sommerfeld_coefficient_mJ_per_K2_per_mol_of_atoms": 0.85, "density_g_per_cm3": 4.6, "volume_Å3_per_atom": 12.95, "magnetic_order": "antiferromagnetic", "kind_of_order_is_decided_in_this_method": true, "net_moment_μB_per_formula_unit": 0.0, "dimensions_of_bonding": 3, "is_polar": true, "nearest_neighbours_Å": {"Mn–Si": 2.47, "Si–Si": 2.48, "Ti–Si": 2.52}, "neighbours": {"Ti1": "10 Si (4 at 2.54, 2 at 2.63 and 4 at 2.65 Å) and 4 Mn (2 at 3.10 and 2 at 3.13 Å)", "Ti2 and Ti3": "10 Si at 2.52 to 2.68 Å, 2 Mn at 3.12 to 3.17 Å and 2 Ti at 3.14 Å", "Mn1 and Mn3": "10 Si at 2.47 to 2.67 Å and 2 Ti at 3.10 to 3.12 Å", "Mn2": "10 Si at 2.49 to 2.69 Å and 4 Ti (2 at 3.13 and 2 at 3.17 Å)", "Si1 and Si6": "4 Mn at 2.47 to 2.67 Å, 5 Si at 2.48 to 2.74 Å and 1 Ti at 2.54 Å", "Si2 and Si3": "5 Si at 2.48 to 2.74 Å, 1 Mn at 2.51 to 2.52 Å and 4 Ti at 2.56 to 2.68 Å", "Si4": "5 Si at 2.48 to 2.67 Å, 2 Ti at 2.52 and 2.54 Å and 3 Mn (1 at 2.60, 1 at 2.64 and 1 at 2.69 Å)", "Si5": "2 Mn at 2.49 and 2.52 Å, 5 Si at 2.50 to 2.69 Å and 3 Ti (1 at 2.63 and 2 at 2.65 Å)"}, "shortest_distances_of_other_pairs_Å": {"Mn–Mn": 3.15}, "lowest_mixture_of_other_formulas": [{"formula": "TiSi2", "space_group": "Cmcm", "share_of_atoms": 0.5, "formation_energy_eV_per_atom": -0.547, "structure_is_from": "the Materials Project"}, {"formula": "Mn4Si7", "space_group": "C2/m", "share_of_atoms": 0.458, "formation_energy_eV_per_atom": -0.258, "structure_is_from": "our own calculations"}, {"formula": "Si", "share_of_atoms": 0.042}], "energy_above_that_mixture_meV_per_atom": 88}, "run_times": {"relaxation_and_ground_state": ["The learned potential PET-OMat, first guess at the structure, which DFT may not use (18 atoms): 12 s on 4 vCPUs (AMD EPYC).", "r²SCAN single point, 2 runs (18 atoms, 40 k-points, spin-polarised): 30 to 53 s each on 4 vCPUs (Intel Xeon).", "r²SCAN single point, 43 runs: from 11 s (18 atoms, 225 k-points, light settings) to 2.6 min (36 atoms, 120 k-points, spin-polarised, light settings) on 16 vCPUs, summing to 34 min.", "r²SCAN relaxation, 8 runs (spin-polarised): from 28 s (18 atoms, 160 k-points, 5 steps) to 4.3 min (36 atoms, 72 k-points, 8 steps) on 16 vCPUs, summing to 12 min.", "r²SCAN single point with band energies (36 atoms, 192 k-points, bands at 173 k-points, spin-polarised): 6.1 min on 16 vCPUs (Intel Xeon).", "Together these used 14 vCPU-hours."]}}